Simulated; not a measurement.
{"formula": "NbIr5", "space_group": "Cmmm", "property": "Mössbauer parameters", "of": {"nucleus": "193Ir"}, "method": {"name": "r²SCAN", "program": "dft", "known_error": "These runs use's own PAW data, which differ from the ground state's."}, "notes": ["Spin–orbit coupling is left out, which can move the gradients at and beside Ir. In our tests it moved some heavy elements' by next to nothing, and Bi's in Bi₂Se₃ by over half."], "caution": "Some of these results are doubtful; see the notes after them.", "structure": {"cell": {"a": 3.884, "b": 11.642, "c": 3.89}, "sites": [["Nb", "2a", 0, 0, 0], ["Ir", "2c", 0.5, 0, 0.5], ["Ir", "4i", 0, 0.3377, 0], ["Ir", "4j", 0, 0.1686, 0.5]], "relaxed_in": "r²SCAN", "starting_structure": "a calculated one from the Alexandria database"}, "values": {"sites": {"Ir1": {"isomer_shift_mm_per_s": 0.64, "quadrupole_splitting_mm_per_s": 0.94, "Vzz_1e21_V_per_m2": 5.66, "asymmetry": 0.68, "Vzz_axis": "along a"}, "Ir2": {"isomer_shift_mm_per_s": 0.35, "quadrupole_splitting_mm_per_s": 0.55, "Vzz_1e21_V_per_m2": 3.58, "asymmetry": 0.11, "Vzz_axis": "along b"}, "Ir3": {"isomer_shift_mm_per_s": 0.27, "quadrupole_splitting_mm_per_s": 0.45, "Vzz_1e21_V_per_m2": 2.94, "asymmetry": 0.05, "Vzz_axis": "along b"}}, "mean_isomer_shift_mm_per_s": 0.38}, "ground_state": {"method": "r²SCAN", "program": "dft", "energy_above_hull_meV_per_atom": 40, "magnetic_order": "none"}, "notes_on_the_results": {"notes": ["The parameters are for atoms at rest. Velocities are for the γ ray of 73 keV. The splitting has the sign of eQVzz, for the ground level's tabulated quadrupole moment Q of +751 mb (Stone, IAEA, INDC(NDS)-0833, 2021). A site's number counts its element's sites in the structure's order.", "At Ir3, a coarser mesh of k-points changes the quadrupole splitting by 0.02 mm/s.", "By Löwdin's projections in the DFT code, Ir1's d orbitals hold 7.86 electrons, and dxy + dx²−y² − (dxz + dyz)/2 − dz² is −0.06, with z along the axis of Vzz; Ir2's d orbitals hold 7.89 electrons, and dxy + dx²−y² − (dxz + dyz)/2 − dz² is −0.01, with z along the axis of Vzz; Ir3's d orbitals hold 7.89 electrons, and dxy + dx²−y² − (dxz + dyz)/2 − dz² is −0.01, with z along the axis of Vzz. These counts move charge from anions to cations, so they compare only between sites with like neighbours, and to about 0.03 electron. A positive imbalance makes Vzz more positive, but uneven p orbitals, which aren't counted, often outweigh it.", "The isomer shift is against Ir metal, from the density at the nucleus by a straight line that is fitted to the measured shifts of 7 sites. So few sites make the known error itself unsure, and five of them are complex ions, which we calculated in salts of our own choice."]}, "run_times": {"this_property": ["r²SCAN single point with electric field gradients (6 atoms, 4,500 k-points): 2.7 min on 4 vCPUs (Intel Xeon).", "r²SCAN single point with electric field gradients on a coarser k-mesh as a check (6 atoms, 2,112 k-points): 21 s on 4 vCPUs (Intel Xeon).", "r²SCAN single point (6 atoms, 972 k-points): 13 s on 4 vCPUs (AMD EPYC).", "Together these used 13 vCPU-minutes."]}}